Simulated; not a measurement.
{"formula": "Ca2ZnO3", "space_group": "Cmc2_1", "property": "infrared spectrum", "method": {"name": "r²SCAN, from the harmonic vibrations at Γ and the Born charges", "program": "dft", "known_error": "In our tests of r²SCAN on 200 measured infrared and Raman lines of 41 crystals, half of the frequencies were within 1.6% and nine in ten within 7%, soft ones worst, but no intensity was compared with a measurement."}, "notes": ["By symmetry, the optical modes are 8A2, seen in Raman spectra alone; and 9A1 + 7B1 + 9B2, seen in both Raman and infrared spectra.", "Only a few kinds of bond are examined in naming a mode's motion, so it may also stretch others.", "The lines are at their harmonic, transverse frequencies. Stability away from Γ wasn't calculated. Intensities are areas, averaged over directions and for a mole of the formula as it's written. A relative one has the largest as 100, and is null where symmetry forbids the line. Brackets give the direction of the field that is absorbed. Only the main shares of the kinetic energy are given.", "The remaining notes are on the crystal's structure and ground state.", "The gap in r²SCAN is typically 20 to 30% too narrow, by our tests."], "caution": "Some of these results are doubtful; see the notes after them.", "values": {"infrared_active_lines": 25, "strongest_line_cm-1": 378, "its_intensity_km_per_mol": 694, "total_intensity_km_per_mol": 3408, "highest_polar_longitudinal_frequency_cm-1": 610, "lines": [{"frequency_cm-1": 127, "symmetry": "A2", "relative_intensity": null, "raman_active": true, "kinetic_energy": "Zn 47%, Ca 36%, O 17%"}, {"frequency_cm-1": 140, "symmetry": "B2 (∥ b)", "relative_intensity": 0, "raman_active": true, "kinetic_energy": "Ca 47%, Zn 33%, O 20%"}, {"frequency_cm-1": 153, "symmetry": "A1 (∥ c)", "relative_intensity": 1, "raman_active": true, "kinetic_energy": "Zn 53%, Ca 32%, O 15%"}, {"frequency_cm-1": 157, "symmetry": "A2", "relative_intensity": null, "raman_active": true, "kinetic_energy": "Ca 47%, Zn 33%, O 20%"}, {"frequency_cm-1": 165, "symmetry": "B2 (∥ b)", "relative_intensity": 0, "raman_active": true, "kinetic_energy": "Zn 88%"}, {"frequency_cm-1": 175, "symmetry": "A1 (∥ c)", "relative_intensity": 0, "raman_active": true, "kinetic_energy": "Zn 59%, Ca 35%"}, {"frequency_cm-1": 201, "symmetry": "B1 (∥ a)", "relative_intensity": 0, "raman_active": true, "kinetic_energy": "Ca 84%"}, {"frequency_cm-1": 201, "symmetry": "A2", "relative_intensity": null, "raman_active": true, "kinetic_energy": "Ca 89%"}, {"frequency_cm-1": 215, "symmetry": "B1 (∥ a)", "relative_intensity": 3, "raman_active": true, "kinetic_energy": "Zn 54%, Ca 36%"}, {"frequency_cm-1": 239, "symmetry": "A2", "relative_intensity": null, "raman_active": true, "kinetic_energy": "Ca 77%"}, {"frequency_cm-1": 256, "symmetry": "A1 (∥ c)", "relative_intensity": 78, "raman_active": true, "kinetic_energy": "O 41%, Ca 30%, Zn 29%"}, {"frequency_cm-1": 262, "symmetry": "B2 (∥ b)", "relative_intensity": 0, "raman_active": true, "kinetic_energy": "Ca 82%"}, {"frequency_cm-1": 268, "symmetry": "A1 (∥ c)", "relative_intensity": 84, "raman_active": true, "kinetic_energy": "Ca 46%, O 38%, Zn 16%"}, {"frequency_cm-1": 275, "symmetry": "B1 (∥ a)", "relative_intensity": 3, "raman_active": true, "kinetic_energy": "Ca 87%"}, {"frequency_cm-1": 287, "symmetry": "B2 (∥ b)", "relative_intensity": 0, "raman_active": true, "kinetic_energy": "Ca 75%, Zn 20%"}, {"frequency_cm-1": 301, "symmetry": "A1 (∥ c)", "relative_intensity": 11, "raman_active": true, "kinetic_energy": "Ca 86%"}, {"frequency_cm-1": 311, "symmetry": "B1 (∥ a)", "relative_intensity": 0, "raman_active": true, "kinetic_energy": "O 88%"}, {"frequency_cm-1": 315, "symmetry": "A2", "relative_intensity": null, "raman_active": true, "kinetic_energy": "O 89%"}, {"frequency_cm-1": 333, "symmetry": "A1 (∥ c)", "relative_intensity": 1, "raman_active": true, "kinetic_energy": "O 87%"}, {"frequency_cm-1": 333, "symmetry": "B2 (∥ b)", "relative_intensity": 0, "raman_active": true, "kinetic_energy": "O 95%"}, {"frequency_cm-1": 362, "symmetry": "B2 (∥ b)", "relative_intensity": 54, "raman_active": true, "kinetic_energy": "O 73%, Ca 27%"}, {"frequency_cm-1": 375, "symmetry": "A1 (∥ c)", "relative_intensity": 0, "raman_active": true, "kinetic_energy": "O 88%"}, {"frequency_cm-1": 378, "symmetry": "B1 (∥ a)", "relative_intensity": 100, "raman_active": true, "kinetic_energy": "O 77%, Ca 22%"}, {"frequency_cm-1": 380, "symmetry": "A2", "relative_intensity": null, "raman_active": true, "kinetic_energy": "O 79%, Ca 21%"}, {"frequency_cm-1": 386, "symmetry": "A2", "relative_intensity": null, "raman_active": true, "kinetic_energy": "O 92%", "motion": "stretches Zn–O"}, {"frequency_cm-1": 417, "symmetry": "B2 (∥ b)", "relative_intensity": 27, "raman_active": true, "kinetic_energy": "O 93%", "motion": "stretches Zn–O"}, {"frequency_cm-1": 420, "symmetry": "B1 (∥ a)", "relative_intensity": 37, "raman_active": true, "kinetic_energy": "O 93%", "motion": "stretches Zn–O"}, {"frequency_cm-1": 427, "symmetry": "B2 (∥ b)", "relative_intensity": 61, "raman_active": true, "kinetic_energy": "O 84%", "motion": "stretches Zn–O"}, {"frequency_cm-1": 448, "symmetry": "A2", "relative_intensity": null, "raman_active": true, "kinetic_energy": "O 84%, Ca 16%"}, {"frequency_cm-1": 464, "symmetry": "B1 (∥ a)", "relative_intensity": 16, "raman_active": true, "kinetic_energy": "O 86%"}, {"frequency_cm-1": 465, "symmetry": "A1 (∥ c)", "relative_intensity": 0, "raman_active": true, "kinetic_energy": "O 95%", "motion": "stretches Zn–O"}, {"frequency_cm-1": 543, "symmetry": "A1 (∥ c)", "relative_intensity": 0, "raman_active": true, "kinetic_energy": "O 92%", "motion": "stretches Zn–O"}, {"frequency_cm-1": 544, "symmetry": "B2 (∥ b)", "relative_intensity": 13, "raman_active": true, "kinetic_energy": "O 96%", "motion": "stretches Zn–O"}]}, "structure": {"cell": {"a": 11.246, "b": 6.483, "c": 4.83}, "sites": [["Ca", "8b", 0.1601, 0.1772, 0], ["Zn", "4a", 0, 0.3382, 0.4701], ["O", "4a", 0, 0.3683, 0.051], ["O", "8b", 0.1536, 0.1766, 0.5095]], "relaxed_in": "r²SCAN", "starting_structure": "a calculated one from the Alexandria database"}, "ground_state": {"method": "r²SCAN", "program": "dft", "energy_above_hull_meV_per_atom": 100, "magnetic_order": "none"}, "notes_on_the_results": {"notes": ["The second strongest line, at 268 cm⁻¹, is 84% as strong as the strongest, so a small error could make them change places.", "The Born charges, as means over directions and each element's atoms, are 2.21 for Ca, 1.99 for Zn and −2.14 for O."]}, "run_times": {"this_property": ["r²SCAN DFPT Γ-point phonons, permittivity and Born charges with their ground state (12 atoms, 48 k-points, further k-points of its own for the field's response): 32 s on 16 vCPUs (AMD EPYC)."]}}